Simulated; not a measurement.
{"formula": "ZrSn(PO4)2", "space_group": "C2/m", "property": "effective masses", "method": {"name": "r²SCAN without spin–orbit coupling or phonons, as the bare bands' conductivity masses, averaged over each edge's carriers at 300 K", "program": "The DFT code and BoltzTraP2 26.3.1", "known_error": "In our tests against HSE06 with spin–orbit coupling, r²SCAN's mean masses were 8% off for the electrons of 12 semiconductors and 13% off for the holes of nine, which were mostly too light."}, "notes": ["A carrier's mass is the harmonic mean over directions.", "The distance to the next band is the least at one k-point, among the states within 0.1 eV of the edge.", "Spin–orbit coupling on its heavy atoms can change the masses markedly.", "Coordinates of k are in the reciprocal axes of the conventional cell.", "The remaining notes are on the crystal's structure and ground state.", "The gap in r²SCAN is typically 20 to 30% too narrow, by our tests."], "values": {"electron_mass_mₑ": 2.7, "electron_masses_by_direction_mₑ": {"along b": 1.3, "along c": 4.3, "along a": 13}, "electron_density_of_states_mass_mₑ": 3.5, "effective_density_of_conduction_states_at_300_K_per_cm3": 1.7e+20, "conduction_bottom_at": "zone-boundary point k = (1, 0, 0.5)", "distance_to_the_next_conduction_band_eV": 0.3, "hole_mass_mₑ": 1.7, "hole_masses_by_direction_mₑ": {"at 18° from c": 0.95, "along b": 2.5, "at 18° from the normal to the bc plane": 3.2}, "hole_density_of_states_mass_mₑ": 2.7, "effective_density_of_valence_states_at_300_K_per_cm3": 1.1e+20, "valence_top_at": "zone-boundary point k = (0.5, 0.5, 0.5)", "distance_to_the_next_valence_band_eV": 0.83}, "structure": {"cell": {"a": 8.357, "b": 5.371, "c": 7.499, "beta": 89.8}, "sites": [["Zr", "2a", 0, 0, 0], ["Sn", "2c", 0, 0, 0.5], ["P", "4i", 0.356, 0, 0.77], ["O", "4i", 0.2334, 0, 0.923], ["O", "4i", 0.2837, 0, 0.5866], ["O", "8j", 0.0373, 0.2647, 0.2038]], "relaxed_in": "r²SCAN", "starting_structure": "a calculated one from the Alexandria database"}, "ground_state": {"method": "r²SCAN", "program": "dft", "energy_above_hull_meV_per_atom": 59, "magnetic_order": "none"}, "run_times": {"this_property": ["r²SCAN single point with band energies (12 atoms, 48 k-points, bands at 101 k-points): 25 s on 4 vCPUs (AMD EPYC).", "r²SCAN single point with band energies, 4 runs (12 atoms, 48 k-points): from 10 s to 13 s (both of those: bands at 320 k-points) on 16 vCPUs (AMD EPYC), summing to 47 s.", "BoltzTraP2, band interpolation and Boltzmann transport (12 atoms, 4 bands, 605 irreducible k-points): 8 s on 4 vCPUs (Intel Xeon).", "Together these used 15 vCPU-minutes."]}}